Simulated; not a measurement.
{"formula": "Y2Pd4GeSi3", "space_group": "P-4m2", "property": "electric field gradients and quadrupole couplings", "method": {"name": "r²SCAN", "program": "our DFT code", "known_error": "In our tests on 74 crystals, 83 quadrupole couplings of various elements lay typically 10% from the measured ones, and within 25% four times in five, though small ones can be far off."}, "notes": ["The gradients are for atoms at rest. Vzz is the tensor's principal value of largest size. A coupling is the size of eQVzz/h, for the isotope's tabulated quadrupole moment Q (Stone, IAEA, INDC(NDS)-0833, 2021). A site's number counts its element's sites in the structure's order."], "caution": "Some of these results are doubtful; see the notes after them.", "structure": {"cell": {"a": 4.169, "c": 10.015}, "sites": [["Y", "2g", 0, 0.5, 0.2497], ["Pd", "1a", 0, 0, 0], ["Pd", "1b", 0.5, 0.5, 0], ["Pd", "2g", 0, 0.5, 0.6325], ["Ge", "1c", 0.5, 0.5, 0.5], ["Si", "1d", 0, 0, 0.5], ["Si", "2g", 0, 0.5, 0.8696]], "relaxed_in": "r²SCAN", "starting_structure": "a calculated one from the Alexandria database"}, "values": {"sites": {"Y": {"Vzz_1e21_V_per_m2": 2.74, "asymmetry": 0.2}, "Pd1": {"Vzz_1e21_V_per_m2": null}, "Pd2": {"Vzz_1e21_V_per_m2": 0.28, "asymmetry": 0.0, "isotope": "105Pd", "quadrupole_coupling_size_MHz": 4.41, "highest_NQR_line_MHz": 1.32}, "Pd3": {"Vzz_1e21_V_per_m2": 0.38, "asymmetry": 0.71, "isotope": "105Pd", "quadrupole_coupling_size_MHz": 6.11, "highest_NQR_line_MHz": 1.69}, "Ge": {"Vzz_1e21_V_per_m2": -8.76, "asymmetry": 0.0, "Vzz_axis": "along c", "isotope": "73Ge", "quadrupole_coupling_size_MHz": 41.5, "highest_NQR_line_MHz": 6.92}, "Si1": {"Vzz_1e21_V_per_m2": -3.32, "asymmetry": 0.0}, "Si2": {"Vzz_1e21_V_per_m2": -0.22, "asymmetry": 0.18}}}, "ground_state": {"method": "r²SCAN", "program": "our DFT code", "energy_above_hull_meV_per_atom": 59, "magnetic_order": "none"}, "notes_on_the_results": {"notes": ["In 10²¹ V/m², Vzz comes out as +0.15 (asymmetry 0.00) at Pd1. That isn't given as a value, since it changes much with the k-points.", "By Löwdin's projections, Ge's p orbital along the axis of Vzz holds 1.13 electrons, and the two across it 0.92 each on average. These counts move charge from anions to cations, so they compare only between sites with like neighbours, and to about 0.03 electron. In our tests such counts followed large changes of a gradient, but not always those of about 10%.", "The gradient at Pd2 and Pd3 is what is left of large parts that cancel. In our repeats of gradients over 0.3 × 10²¹ V/m² that passed our other checks, our DFT code's and VASP's sizes differed by over a quarter at 3 of 36 sites of Pd and 12 of 55 of Pt.", "At Y, Pd2, Pd3, Si1 and Si2, a coarser mesh of k-points may change the gradient by up to a quarter, or by 0.04 × 10²¹ V/m² where it is small."]}, "run_times": {"this_property": ["Our DFT code, r²SCAN single point with electric field gradients, 2 runs (10 atoms): 16 s (1,152 k-points) and 23 s (2,250 k-points) on 16 vCPUs (AMD EPYC).", "Our DFT code, r²SCAN single point (10 atoms, 486 k-points): 24 s on 4 vCPUs (AMD EPYC).", "Together these used 12 vCPU-minutes."]}}